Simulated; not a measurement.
{"formula": "RbKVSeS2", "space_group": "C2/m", "property": "effective masses", "method": {"name": "r²SCAN+rVV10 without spin–orbit coupling or phonons, as the bare bands' conductivity masses, averaged over each edge's carriers at 300 K", "program": "The DFT code and BoltzTraP2 26.3.1"}, "notes": ["A carrier's mass is the harmonic mean over directions.", "The distance to the next band is the least at one k-point, among the states within 0.1 eV of the edge.", "Values are capped at 50 mₑ. A heavier mass is only rough, and the interpolation's noise can make it far too light.", "Coordinates of k are in the reciprocal axes of the conventional cell."], "caution": "Some of these results are doubtful; see the notes after them.", "structure": {"cell": {"a": 13.327, "b": 6.904, "c": 9.602, "beta": 127.22}, "sites": [["Rb", "4i", 0.2008, 0, 0.8114], ["K", "4i", 0.4119, 0, 0.6485], ["V", "4i", 0.1084, 0, 0.169], ["Se", "4i", 0.3061, 0, 0.2404], ["S", "4g", 0, 0.254, 0], ["S", "4i", 0.1112, 0, 0.3939]], "relaxed_in": "r²SCAN+rVV10", "starting_structure": "a calculated one from the Open Quantum Materials Database"}, "values": {"electron_mass_mₑ": 2.7, "electron_masses_by_direction_mₑ": {"at 19° from the normal to the bc plane": 1.4, "at 19° from c": 4.0, "along b": 6.7}, "electron_density_of_states_mass_mₑ": 2.8, "effective_density_of_conduction_states_at_300_K_per_cm3": 1.2e+20, "conduction_bottom_at": "Γ", "distance_to_the_next_conduction_band_eV": 0.41, "hole_mass_mₑ": 4.0, "hole_masses_by_direction_mₑ": {"along b": 1.4, "at 3° from c": 35, "at 3° from the normal to the bc plane": "over 50"}, "hole_density_of_states_mass_mₑ": 8.9, "effective_density_of_valence_states_at_300_K_per_cm3": 6.7e+20, "valence_top_at": "zone-boundary point k = (0.5, 0.5, −0.5)", "distance_to_the_next_valence_band_eV": 1.08}, "ground_state": {"method": "r²SCAN+rVV10", "program": "dft", "energy_above_hull_meV_per_atom": 3, "magnetic_order": "none"}, "notes_on_the_results": {"notes": ["Holes, whose edge lies at the zone-boundary point k = (0.5, 0.5, −0.5): 1.40 mₑ along b, 35.1 at 3° from c and 210 at 3° from the normal to the bc plane, with a harmonic mean of 4.02. Their density-of-states mass, with all bands and valleys, is 8.93 mₑ. At the edge's own wavevector, the next band lies 1.23 eV lower. Among the states within 0.1 eV of the edge, that vertical distance falls to about 1.08 eV.", "The gap of these bands, 0.84 eV, is well under HSE06's with spin–orbit coupling, 1.99, so their edges may be other states than the real ones, or have other shapes.", "The remaining notes are on the crystal's structure and ground state.", "The crystal's relaxation began in space group P-1 with 12 atoms in the primitive cell, and ended within 0.03 Å of the higher symmetry of space group C2/m.", "At its size, the gap in r²SCAN+rVV10 is typically 20 to 40% too narrow, by our tests, and can be under half the real one."], "on_the_method": {"known_error": "We have no test on bands as narrow as its holes', whose masses depend strongly on the functional, and whose real carriers often hop as small polarons."}}, "run_times": {"this_property": ["r²SCAN+rVV10 single point with band energies, 5 runs (12 atoms, 80 k-points): from 11 s (bands at 106 k-points) to 28 s (bands at 320 k-points) on 16 vCPUs, summing to 90 s.", "BoltzTraP2, band interpolation and Boltzmann transport (12 atoms, 3 bands, 467 irreducible k-points): 5 s on 4 vCPUs (AMD EPYC).", "Together these used 24 vCPU-minutes."]}}